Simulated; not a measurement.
{"formula": "Rb4Nb2Si8O23", "space_group": "P-1", "property": "refractive index and optical absorption", "method": {"name": "r²SCAN by independent particles, moved to HSE06's gap, without excitons, local fields, phonons or spin–orbit coupling", "program": "dft", "known_error": "In our tests on 54 crystals with direct gaps over 1.2 eV, it missed the refractive index measured below the gap by 3% on average, while Abbe numbers were about a quarter too high, and absorption near the edge was often only half the measured."}, "notes": ["The onsets share the error of HSE06's gap. In our tests on 35 oxides of early transition metals to which it gave over 4 eV, HSE06's gap was always wider than the measured one, mostly an edge of absorption, by 1.0 eV on average.", "The remaining notes are on the crystal's structure and ground state.", "In a wide-gap oxide of Ti, V, Nb, Ta, Mo or W, the gap in r²SCAN is typically 0 to 15% below the measured edge of absorption, by our tests."], "values": {"refractive_index_at_long_wavelengths": 1.63, "electronic_permittivity": 2.67, "refractive_index_at_589_nm": 1.65, "refractive_index_at_589_nm_by_polarisation": {"at 15° from c": 1.63, "at 52° from a": 1.64, "at 38° from a": 1.68}, "birefringence_at_long_wavelengths": 0.044, "birefringence_at_589_nm": 0.047, "abbe_number": 51, "onset_of_direct_absorption_at_1_per_μm_eV": 5.8, "onset_above_band_gap_eV": 0.08, "onset_of_direct_absorption_at_10_per_μm_eV": 6.07, "direct_absorption_at_589_nm_per_μm": 0, "efficiency_of_an_ideal_solar_cell_0.5_μm_thick_by_direct_absorption_percent": 0.0}, "structure": {"cell": {"a": 6.919, "b": 7.794, "c": 11.037, "alpha": 76.36, "beta": 89.03, "gamma": 71.54}, "sites": [["Rb", "2i", 0.291, 0.2792, 0.4934], ["Rb", "2i", 0.3147, 0.2225, 0.1475], ["Nb", "2i", 0.2152, 0.7559, 0.6808], ["Si", "2i", 0.0534, 0.3635, 0.7854], ["Si", "2i", 0.1562, 0.7969, 0.9971], ["Si", "2i", 0.1667, 0.8323, 0.368], ["Si", "2i", 0.4995, 0.302, 0.8046], ["O", "1a", 0, 0, 0], ["O", "2i", 0.0243, 0.5712, 0.7124], ["O", "2i", 0.0221, 0.7498, 0.2996], ["O", "2i", 0.0568, 0.0493, 0.3626], ["O", "2i", 0.0711, 0.6412, 0.0869], ["O", "2i", 0.1751, 0.7657, 0.8605], ["O", "2i", 0.2275, 0.7066, 0.5082], ["O", "2i", 0.293, 0.2455, 0.829], ["O", "2i", 0.3734, 0.8975, 0.6484], ["O", "2i", 0.3792, 0.7735, 0.0578], ["O", "2i", 0.3711, 0.821, 0.2881], ["O", "2i", 0.4567, 0.5191, 0.7451]], "relaxed_in": "r²SCAN", "starting_structure": "a measured one from the Crystallography Open Database"}, "ground_state": {"method": "r²SCAN", "program": "dft", "energy_above_hull_meV_per_atom": 0, "magnetic_order": "none"}, "notes_on_the_results": {"notes": ["Every transition is moved up by 1.23 eV, which makes the least direct gap 5.73 eV, as in HSE06. That is also its band gap, to within 0.02 eV.", "The transition across r²SCAN's least direct gap, at Γ, is forbidden or nearly so: its Kane energy 2|p|²/m is under 0.01 eV. The first transition at that point whose mean Kane energy is 1 eV or more lies 1.20 eV higher.", "Some polarisation reaches 1 per μm at 5.78 eV, and at 6.33 eV all of them do, a spread of 0.55 eV. The first polarisation lies at 15° from c and the last at 32° from a, 76° apart. In between, the strongest absorption falls back to 1.6 per μm, at 5.88 eV.", "Up to 13 eV, the mean ε₂, smoothed, has peaks of 0.70 at 6.2 eV and 3.3 at 7.2 eV."]}, "run_times": {"this_property": ["HSE06 single point with band energies (37 atoms, 12 k-points, bands at 6 k-points): 46 s on 16 vCPUs (AMD EPYC).", "r²SCAN single point with independent-particle optics, 2 runs (37 atoms, 40 k-points): 30 s (1 k-point for the optics, 82 empty bands) and 11 min (125 empty bands) on 16 vCPUs (AMD EPYC).", "Together these used 3.3 vCPU-hours."]}}